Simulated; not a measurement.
{"formula": "Sr2AgSn5", "space_group": "I4mm", "property": "Mössbauer parameters", "of": {"nucleus": "119Sn"}, "method": {"name": "r²SCAN", "program": "dft", "known_error": "In our tests its isomer shifts missed 27 measured ones by 0.12 mm/s on average, and its splittings were typically a quarter off, and too large for tin(II)."}, "notes": ["The parameters are for atoms at rest. Velocities are for the γ ray of 23.87 keV. The splitting has the sign of eQVzz, for the excited level's tabulated quadrupole moment Q of −132 mb (Stone, IAEA, INDC(NDS)-0833, 2021). A site's number counts its element's sites in the structure's order.", "The isomer shift is against CaSnO₃ or SnO₂, from the density at the nucleus by a straight line that is fitted to the measured shifts of 27 sites. How well it ranks similar crystals hasn't been tested.", "Spin–orbit coupling is left out, which can move the gradients at and beside Sn. In our tests it moved some heavy elements' by next to nothing, and Bi's in Bi₂Se₃ by over half.", "The remaining notes are on the crystal's structure and ground state.", "r²SCAN puts grey tin, the reference for Sn, about 0.1 eV per atom too far below white tin, the metal (against the real difference in Mehl et al., arXiv:2010.07168). So a metal's formation energy can be about 0.1 eV too high for each Sn atom, as our fit to measured intermetallics also finds, with a wide scatter. That changes its energy above the hull only where elemental Sn is a competing phase."], "structure": {"cell": {"a": 6.637, "c": 10.82}, "sites": [["Sr", "4b", 0, 0.5, 0], ["Ag", "2a", 0, 0, 0.1302], ["Sn", "2a", 0, 0, 0.5662], ["Sn", "8c", 0.2368, 0.2368, 0.76]], "relaxed_in": "r²SCAN", "starting_structure": "a calculated one from the Alexandria database"}, "values": {"sites": {"Sn1": {"isomer_shift_mm_per_s": 2.47, "quadrupole_splitting_mm_per_s": -0.24, "Vzz_1e21_V_per_m2": 2.94, "asymmetry": 0, "Vzz_axis": "along c"}, "Sn2": {"isomer_shift_mm_per_s": 2.42, "quadrupole_splitting_mm_per_s": 1.16, "Vzz_1e21_V_per_m2": -13.7, "asymmetry": 0.38, "Vzz_axis": "at 53° to its shortest bond (to Ag)"}}, "mean_isomer_shift_mm_per_s": 2.43}, "ground_state": {"method": "r²SCAN", "program": "dft", "energy_above_hull_meV_per_atom": 105, "magnetic_order": "none"}, "notes_on_the_results": {"notes": ["By Löwdin's projections, Sn1's valence shell holds 1.46 s and 2.58 p electrons, of which the p orbital along the axis of Vzz holds 0.82 electrons, and the two across it 0.88 each on average; Sn2's valence shell holds 1.51 s and 2.64 p electrons, of which the p orbital along the axis of Vzz holds 1.03 electrons, and the two across it 0.80 each on average. These counts move charge from anions to cations, so they compare only between sites with like neighbours, and to about 0.03 electron. In our tests such counts followed large changes of a gradient, but not always those of about 10%. In a few test crystals an s electron was worth about +3.6 mm/s of shift, and a p electron −0.4."]}, "run_times": {"this_property": ["r²SCAN single point with electric field gradients (8 atoms, 2,025 k-points): 24 s on 16 vCPUs (Intel Xeon).", "r²SCAN single point with electric field gradients (8 atoms, 800 k-points): 66 s on 4 vCPUs (Intel Xeon).", "r²SCAN single point (8 atoms, 432 k-points): 52 s on 4 vCPUs (Intel Xeon).", "Together these used 14 vCPU-minutes."]}}